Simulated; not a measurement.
{"formula": "FrCrV2O7", "space_group": "P2/c", "property": "refractive index and optical absorption", "method": {"name": "r²SCAN+U by independent particles, moved to HSE06's gap, without excitons, local fields, phonons or spin–orbit coupling", "program": "dft", "known_error": "We have no test on magnets, and in our tests on 54 other crystals with direct gaps over 1.2 eV, it missed the refractive index measured below the gap by 3% on average."}, "notes": ["In a magnet one shift for all transitions is crude, and those within an ion's own shell, which colour many such crystals, are missing.", "The onsets share the error of HSE06's gap. In our tests on 44 magnetic insulators of 3d metals, HSE06 missed the measured gap, mostly an edge of absorption, by 0.7 eV on average, and was usually too wide.", "The remaining notes are on the crystal's structure and ground state.", "Nearly all the compounds of Fr from which the hull is built are copies of like elements' compounds, so a missing competing phase is likelier than usual.", "In our tests on oxides, the gap in r²SCAN with a U missed measured ones by 0.5 eV on average, and was about as often too wide as too narrow.", "r²SCAN+U can choose the wrong magnetic order, or give one to a crystal that really has none."], "caution": "The crystal's structure or ground state is in some doubt; see the notes after the results.", "structure": {"cell": {"a": 9.052, "b": 4.899, "c": 6.906, "beta": 100.12}, "sites": [["Fr", "2e", 0, 0.3723, 0.25], ["Cr", "2b", 0.5, 0.5, 0], ["V", "4g", 0.3446, 0.0041, 0.1268], ["O", "2f", 0.5, 0.714, 0.25], ["O", "4g", 0.1804, 0.1202, 0.6287], ["O", "4g", 0.3131, 0.32, 0.0265], ["O", "4g", 0.398, 0.1586, 0.3906]], "relaxed_in": "r²SCAN+U (U = 1 eV on Cr and 1 eV on V)", "starting_structure": "a guess, made by putting other elements into another crystal's structure, with its cell estimated from like compounds, by learned potentials and a fit to DFT's volumes"}, "values": {"refractive_index_at_long_wavelengths": 2.13, "electronic_permittivity": 4.55, "refractive_index_at_589_nm": 2.21, "refractive_index_at_589_nm_by_polarisation": {"at 48° from c": 2.11, "at 38° from a": 2.2, "along b": 2.31}, "birefringence_at_long_wavelengths": 0.169, "birefringence_at_589_nm": 0.199, "abbe_number": 18, "onset_of_direct_absorption_at_1_per_μm_eV": 3.4, "onset_above_band_gap_eV": 0.26, "onset_of_direct_absorption_at_10_per_μm_eV": 3.51, "direct_absorption_at_589_nm_per_μm": 0, "efficiency_of_an_ideal_solar_cell_0.5_μm_thick_by_direct_absorption_percent": 1.7}, "ground_state": {"method": "r²SCAN+U", "program": "dft", "energy_above_hull_meV_per_atom": 15, "magnetic_order": "ferromagnetic", "kind_of_order_is_decided_in_this_method": false}, "notes_on_the_results": {"notes": ["Every transition is moved up by 1.39 eV, which makes the least direct gap 3.29 eV, as in HSE06. The band gap in HSE06 is 3.13 eV, and without a phonon or the flip of a spin nothing is absorbed between the two.", "The transition across r²SCAN+U's least direct gap, at Γ, is forbidden or nearly so: its Kane energy 2|p|²/m is under 0.01 eV. The first transition at that point whose mean Kane energy is 1 eV or more lies 1.94 eV higher.", "Some polarisation reaches 1 per μm at 3.35 eV, and at 3.60 eV all of them do, a spread of 0.25 eV. The first polarisation lies at 16° from c and the last perpendicular to the bc plane, 75° apart.", "Up to 10 eV, the mean ε₂, smoothed by 0.1 eV, has peaks of 1.4 at 3.9 eV, 5.1 at 5.9 eV and 5.3 at 8.2 eV.", "Sunlight (AM1.5G) offers 1.2 mA/cm² above the band gap of 3.13 eV, of which a film 500 nm thick on a mirror, with no reflection at its front, absorbs 0.7 by direct transitions. With only the radiative loss of a perfect absorber with that gap, a film's efficiency would be 1.7%.", "The remaining notes are on the crystal's structure and ground state.", "The magnetic order is undecided, since the lowest states are too close to rank with confidence."]}, "run_times": {"this_property": ["HSE06 single point with band energies (22 atoms, 24 k-points, bands at 8 k-points, spin-polarised): 25 s on 32 vCPUs (AMD EPYC).", "r²SCAN+U single point with independent-particle optics, 2 runs (22 atoms, 128 k-points, spin-polarised): 34 s (1 k-point for the optics, 62 empty bands) and 22 min (96 empty bands, k·p interpolation between the k-points) on 16 vCPUs.", "Together these used 6.2 vCPU-hours."]}}